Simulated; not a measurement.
{"formula": "BiAuO2", "space_group": "P2_1/m", "property": "orbital make-up of the electronic states", "method": {"name": "r²SCAN, with Löwdin's projections of the states", "program": "our DFT code", "known_error": "In our tests on 61 crystals, our DFT code and VASP agreed within 0.05 eV on a centre and 1 point on a share nine times in ten, but another choice of orbitals often changes a share by 10 to 60% of itself, and typically moves a centre by 0.1 eV, or by 0.3 for an early metal's d and 0.7 for a metal's p."}, "notes": ["Our DFT code projects the states on free atoms' orbitals, made orthogonal by Löwdin's method, and our own script averages over energy, so counts and shares are approximate.", "A shell's centre is the mean energy of the middle 80% of its filled states, over all its element's atoms, and its marks are the means around their 10% and 90% points. Its count includes its share of the bonds, so a formally empty shell has one too.", "What a shell has below the lowest energy that is counted, as in the 2s bands of N, O and F, is left out, so its count can be short.", "Energies are from the valence-band top, and states are counted down to −12 eV, or −17 for Bi 6s. A shell may have gaps between its marks, so its centre is a mean and needn't be a level. Weight in a distant band can pull a mark far out, and the centre too.", "The shares of the highest filled and the lowest empty state are means over any states that are degenerate with them. Those within 0.3 eV can differ, since a flatter band nearby can outweigh that state.", "The rest of the states lies in shells that aren't named, such as most elements' outer s, or in no orbital, as between the atoms. Most metals' empty p shells aren't projected on, so their neighbours' counts and shares take in part of that weight.", "These states are calculated without spin–orbit coupling, which would split Au 5d and Bi 6p.", "The remaining notes are on the crystal's structure and ground state.", "In our tests on compounds of Rh, Ir, Pd, Pt or Au with oxygen or a halogen, the gap in r²SCAN was typically 30 to 50% narrower than HSE06's, which may itself be too wide.", "With spin–orbit coupling a gap in r²SCAN is usually too narrow, so it needn't be nearer the real one than the gap without."], "caution": "The crystal's structure or ground state is in some doubt; see the notes after the results.", "structure": {"cell": {"a": 6.435, "b": 3.612, "c": 6.717, "beta": 116.11}, "sites": [["Bi", "2e", 0.0695, 0.25, 0.2657], ["Au", "2e", 0.4706, 0.25, 0.8115], ["O", "2e", 0.1215, 0.25, 0.6925], ["O", "2e", 0.8172, 0.25, 0.9171]], "relaxed_in": "r²SCAN", "starting_structure": "a calculated one from the Materials Project"}, "values": {"filled_shells": {"Bi 6s": {"electrons_per_atom": 1.8, "centre_eV": -9.08, "lower_mark_eV": -10.7, "upper_mark_eV": -1.9}, "Bi 6p": {"electrons_per_atom": 1.4, "centre_eV": -4.25, "lower_mark_eV": -6.3, "upper_mark_eV": -1.3}, "Au 5d": {"electrons_per_atom": 9.5, "centre_eV": -2.78, "lower_mark_eV": -5.0, "upper_mark_eV": -1.0}, "O 2p": {"electrons_per_atom": 5.0, "centre_eV": -3.66, "lower_mark_eV": -6.8, "upper_mark_eV": -1.0}}, "shares_within_0.3_eV_of_the_valence_band_top_percent": {"Au 5d": 43, "O 2p": 32, "Bi 6s": 4, "Bi 6p": 1, "the rest": 20}, "shares_within_0.3_eV_of_the_conduction_band_bottom_percent": {"Bi 6p": 52, "O 2p": 10, "Au 5d": 6, "Bi 6s": 3, "the rest": 29}, "shares_of_the_highest_filled_state_percent": {"O 2p": 40, "Au 5d": 38, "Bi 6s": 6, "Bi 6p": 1, "the rest": 15}, "shares_of_the_lowest_empty_state_percent": {"Bi 6p": 54, "O 2p": 8, "Au 5d": 4, "Bi 6s": 4, "the rest": 31}}, "ground_state": {"method": "r²SCAN", "program": "our DFT code", "energy_above_hull_meV_per_atom": 49, "magnetic_order": "none"}, "notes_on_the_results": {"notes": ["The remaining notes are on the crystal's structure and ground state.", "Learned potentials relaxed some other structures of this formula and put them higher, and DFT didn't calculate them, so one may still be lower."]}, "run_times": {"this_property": ["Our DFT code, r²SCAN single point with density of states (8 atoms, 140 k-points, 1,350-point k-mesh for the density of states): 20 s on 16 vCPUs (AMD EPYC)."]}}